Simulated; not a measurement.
{"formula": "PbSO4", "space_group": "Pnma", "property": "relaxed structure and ground state", "method": {"name": "optB88-vdW", "program": "VASP 6.6.1", "in_general": "The crystal is relaxed with density functional theory in VASP, a plane-wave PAW code, using optB88-vdW, a nonlocal van der Waals functional, with spin. DFT starts from a learned potential's guess (PET-MAD or PET-OMat) where that lies near the starting structure, and from the starting structure too where the guess goes far. A few collinear magnetic orders are tried wherever a moment survives, and the relaxation keeps the starting symmetry unless such an order lowers it. All this is at 0 K, for perfectly ordered crystals, without zero-point energy, spin–orbit coupling or a Hubbard U. VASP gives the energies, forces and stresses, and our own optimiser moves the atoms and the cell, with the stress corrected for the finite cutoff.", "caveats": ["Spin–orbit coupling, which is left out, may narrow this gap. In our tests on 186 insulators with lead, pooled over methods from PBE and r²SCAN to hybrids and G₀W₀, it took 0.3 eV off the gap in the median, and up to 1.4."]}, "structure": {"cell": {"a": 8.472, "b": 5.438, "c": 6.997}, "sites": [["Pb", "4c", 0.1852, 0.25, 0.1663], ["S", "4c", 0.0645, 0.25, 0.6832], ["O", "4c", 0.1978, 0.25, 0.543], ["O", "4c", 0.4079, 0.25, 0.9094], ["O", "8d", 0.0802, 0.0254, 0.8092]], "relaxed_in": "optB88-vdW", "starting_structure": "a measured one from the Crystallography Open Database", "before_relaxation": {"space_group": "Pnma", "cell": {"a": 8.48, "b": 5.398, "c": 6.958}, "sites": [["Pb", "4c", 0.1878, 0.25, 0.1672], ["S", "4c", 0.0638, 0.25, 0.6837], ["O", "4c", 0.1928, 0.25, 0.5474], ["O", "4c", 0.4079, 0.25, 0.9047], ["O", "8d", 0.0809, 0.0253, 0.809]]}}, "values": {"volume_Å3_per_atom": 13.43, "density_g_per_cm3": 6.25, "formation_energy_eV_per_atom": -1.56, "band_gap_eV": 4.12, "least_direct_gap_eV": 4.35, "magnetic_order": "none"}, "measured": ["Measured at an unlisted temperature: a = 8.480 Å, b = 5.398 Å and c = 6.958 Å (Antao, American Mineralogist, 2012; COD 9015524). The relaxed volume is 1.2% larger. In the measured cell, the relaxed fractional coordinates put every atom within 0.06 Å of its measured place."], "notes_on_the_results": {"notes": ["Relaxed PbSO₄: space group Pnma, 24 atoms in the primitive cell, 13.43 Å³ per atom, 6.25 g/cm³", "Neighbours: Pb has 10 O at 2.61 to 3.02 Å [2 more O at 3.30 Å]. S has 4 O (1 at 1.48, 1 at 1.50 and 2 at 1.51 Å). O1 has 1 S at 1.50 Å and 3 Pb (1 at 2.64 and 2 at 3.02 Å). O2 has 1 S at 1.48 Å and 1 Pb at 2.61 Å (S–O–Pb 162°). O3 has 1 S at 1.51 Å and 3 Pb (1 at 2.68, 1 at 2.71 and 1 at 2.92 Å).", "Formation energy: −1.560 eV per atom, from fcc Pb (space group Fm-3m), orthorhombic S₈ (space group Fddd) and O₂ molecules.", "Magnetism: no moments survive from a start with parallel spins.", "Band gap (optB88-vdW): 4.12 eV, indirect, from a point near k = (0, 0.25, 0) to the zone-boundary point k = (0, 0.5, 0.5). The least direct gap is 4.35 eV, at the zone-boundary point k = (0, 0.5, 0.5). Spin–orbit coupling, which is left out, may narrow this gap. In our tests on 186 insulators with lead, pooled over methods from PBE and r²SCAN to hybrids and G₀W₀, it took 0.3 eV off the gap in the median, and up to 1.4. Here k is in the reciprocal axes of the conventional cell."]}, "run_times": {"this_calculation": ["VASP, optB88-vdW single point (24 atoms, 16 k-points, spin-polarised, light settings): 91 s on 32 vCPUs (Intel Xeon).", "The learned potential PET-OMat, finite-difference Hessian to precondition DFT's relaxation, 2 runs (24 atoms): 11 to 12 s each on 4 vCPUs (Intel Xeon).", "VASP, optB88-vdW relaxation, 2 runs (24 atoms): 3.9 min (16 k-points, 4 steps) and 4.7 min (72 k-points, 3 steps) on 32 vCPUs (Intel Xeon).", "VASP, optB88-vdW single point with band energies (24 atoms, 36 k-points, bands at 80 k-points): 4.1 min on 32 vCPUs (Intel Xeon).", "Together these used 7.6 vCPU-hours."]}}